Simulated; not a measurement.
{"material": "amorphous SiO₂/largely crystalline HfO₂ with an oxide layer of 75% Ti and 25% Pr", "family": "dipole layers between amorphous silica and largely crystalline hafnia", "design": {"dopant": "Ti", "codopant": "Pr", "share": 25}, "added_cations_1e14_per_cm2": {"Pr": 1.81, "Ti": 5.44}, "method": "Learned potentials made this structure. NEP89 quenched the two films, and PET-MAD relaxed them, and then, with every mass set to 25 u, melted the middle of the stack at 5000 K, held it at 3200 K for 4.5 ps, cooled it to 1400 K in 9 ps and then to 100 K, and relaxed it. r²SCAN in our DFT code at 500 eV (PAW, Γ point, dipole correction) then relaxed it for up to 12 steps, towards 0.12 eV/Å. Atoms tagged 0 stayed where the potentials put them, and those tagged 2 moved as one body. The undoped stacks' and crystalline oxides' values were calculated beforehand in our DFT code, with the same PAW files. A threshold shift is the vacuum step of a blank, which is the same stack with a layer of HfO₂, less this stack's. The learned potential is poor for open 4f shells, so it melted La in place of Pr, and only the DFT relaxation tells the two apart. There Pr is trivalent, with its 4f electrons held in the core, so their levels are left out of the gap.", "check_against_measurements": "This method missed its check: for six elements, differences between mean shifts were 0.32 V off, where 0.25 was allowed and predicting no change gives 0.44. That supports a large change's direction, and not its size. The other quantities are unchecked. No measured shift was compared for Pr. Measured with Ti alone, in other stacks: about +0.25 V for 1 nm of its oxide (Maeng et al., Applied Physics Letters 96, 082905, 2010).", "limits": "There is no silicon channel, gate metal or fixed charge, and the layer was put at the interface by hand. The potentials have no explicit long-range electrostatics. PET-MAD's energies favour large dipoles more than r²SCAN's do, so it probably exaggerates differences between layers. The slab's free faces can set its gap. The melt's height is fixed by an assumed volume for each oxide, which the added thickness mostly repeats.", "note": "This is one small glass. Its step scatters from glass to glass by 0.6 to 1.2 V, depending on the layer, so only the mean of many is a prediction. A state's shares are as our DFT code divides it among the atoms, and another division would give other shares.", "caution": "Some of these results are doubtful; see the notes after them.", "zero_of_the_shifts": "The blank only adds HfO₂ to HfO₂, which should shift nothing, yet its vacuum step lies 0.26 ± 0.05 V from that of the stack with no layer, for an unknown cause. So the zero of these shifts is unsure by about that much, and those from the blank were mostly more negative than the measured ones. This layer's mean shift is negative from the blank and positive from the stack with no layer, so the calculation doesn't show which way it moves a threshold.", "threshold_shift_of_all_cells_V": {"mean": -0.144, "standard_error": 0.068, "cells": 127, "mean_from_the_stack_with_no_layer": 0.122}, "r2SCAN": {"vacuum_step_hafnia_less_silica_eV": -0.858, "slab_gap_eV": 3.059, "highest_filled_state_shares": {"O": 0.95, "Si": 0.0, "Hf": 0.05, "Ti": 0.0, "Pr": 0.0}, "lowest_empty_state_shares": {"O": 0.21, "Si": 0.01, "Hf": 0.03, "Ti": 0.75, "Pr": 0.01}, "threshold_shift_V": -0.149, "largest_force_left_eV_per_angstrom": 0.088, "dopants": {"Pr": {"effective_coordination_number": 6.23, "oxygen_bond_angstrom": 2.452, "share_of_its_oxygens_on_Si": 0.46, "share_of_its_oxygens_on_Hf": 0.54}, "Ti": {"effective_coordination_number": 4.51, "oxygen_bond_angstrom": 1.885, "share_of_its_oxygens_on_Si": 0.46, "share_of_its_oxygens_on_Hf": 0.58}}, "Si_O_Si_bridges": 40, "oxygens_on_one_Si": 16, "O_O_bonds": 0}, "structure_from_the_learned_potentials": {"cell_angstrom": [10.5, 10.5, 29.0], "elements": "O Si O Si O O O O O O Si O Si O O O O Si O Si O O O Si O O Si O O O O Si Si Si O O Si O Si O O O O O O O Si Si Si O Si O Si Si O Si O O O O Si O Si Si O O O O O O Si O O Hf O O Hf Hf Hf Hf O Hf O O Hf O Hf Hf Hf Hf O Hf O O O Hf O O Hf Hf O O O O O O O O O O O Hf Hf O O O O O Hf O Hf Hf O Hf Hf O O O Hf O O O O O O O Hf O O O O O O O O O Ti O O O O Ti O O O O Ti O Pr Ti Ti O O O Pr Ti O", "tags": "01110011101001001010010001100110000011100011000111010000011110111111101121121222211212222111122112211222212212121121222121121112222112111112121111111111111111111111111", "positions_angstrom": [[3.092, 1.121, 7.618], [9.876, 9.168, 13.156], [5.393, 5.887, 9.725], [7.651, 8.592, 11.105], [2.183, 6.984, 5.827], [3.866, 6.94, 7.868], [1.497, 2.316, 9.412], [9.126, 8.923, 11.728], [4.924, 0.498, 10.323], [9.058, 6.115, 8.536], [6.183, 0.733, 11.339], [5.565, 9.463, 7.46], [1.804, 0.98, 8.584], [0.414, 6.67, 10.678], [3.583, 2.873, 5.804], [0.832, 9.074, 6.465], [0.418, 4.532, 9.353], [8.568, 6.41, 7.026], [2.32, 10.464, 9.736], [7.041, 9.083, 8.021], [3.903, 4.361, 8.101], [10.206, 7.643, 13.689], [1.005, 6.893, 8.139], [4.42, 4.039, 6.587], [9.868, 6.897, 6.136], [7.332, 6.99, 11.25], [0.495, 3.199, 10.259], [9.535, 0.22, 5.457], [8.294, 2.97, 8.087], [4.541, 1.228, 16.127], [6.734, 9.747, 11.764], [8.001, 0.454, 5.99], [0.483, 0.132, 6.192], [3.167, 1.306, 6.013], [6.786, 10.088, 5.252], [8.024, 4.979, 6.403], [1.912, 6.43, 11.347], [7.491, 4.391, 10.292], [0.823, 2.799, 15.915], [7.524, 7.674, 7.268], [7.779, 2.079, 5.811], [0.487, 0.898, 7.639], [7.422, 8.894, 9.542], [9.809, 2.68, 15.207], [7.997, 10.326, 7.519], [5.934, 3.531, 6.794], [3.774, 6.914, 6.223], [8.02, 2.928, 9.747], [3.4, 0.514, 10.846], [1.723, 5.626, 12.791], [7.532, 3.424, 6.735], [5.861, 5.096, 12.245], [3.947, 5.738, 8.974], [5.308, 9.598, 5.863], [4.627, 8.132, 5.511], [0.841, 7.464, 6.615], [4.285, 0.281, 5.445], [7.13, 1.725, 10.412], [9.002, 9.93, 14.289], [3.318, 10.032, 12.095], [2.394, 10.142, 13.398], [4.343, 5.45, 5.759], [0.062, 6.079, 9.175], [6.517, 5.595, 10.864], [4.319, 6.548, 14.345], [7.104, 3.229, 14.419], [9.777, 5.772, 15.394], [2.825, 5.776, 10.158], [2.58, 1.195, 13.869], [1.712, 0.873, 5.38], [0.01, 7.221, 15.259], [9.476, 2.658, 10.414], [3.686, 3.066, 21.741], [9.939, 6.743, 19.728], [10.254, 8.645, 19.756], [8.886, 8.312, 23.696], [7.95, 6.543, 16.298], [10.183, 3.061, 23.324], [2.272, 8.313, 22.223], [4.935, 3.061, 23.325], [6.407, 10.061, 21.934], [9.347, 10.369, 19.652], [0.008, 1.434, 19.608], [8.936, 6.56, 21.738], [4.188, 9.674, 19.627], [8.886, 1.314, 23.696], [10.183, 6.56, 23.324], [10.184, 10.06, 23.325], [7.52, 1.311, 22.22], [5.407, 2.147, 14.538], [6.137, 6.36, 17.377], [8.155, 4.063, 18.636], [7.194, 1.004, 15.911], [8.935, 10.06, 21.738], [3.637, 8.314, 23.699], [0.894, 3.189, 19.336], [5.746, 9.772, 18.104], [3.637, 4.818, 23.7], [2.271, 4.814, 22.224], [6.498, 6.708, 19.447], [4.159, 3.454, 13.568], [0.828, 4.811, 23.746], [3.637, 1.314, 23.698], [8.887, 4.813, 23.696], [1.158, 6.563, 21.935], [8.457, 6.355, 18.366], [8.937, 3.062, 21.737], [6.08, 8.31, 23.744], [7.943, 4.462, 16.662], [6.408, 3.061, 21.935], [4.777, 7.773, 19.277], [4.934, 10.06, 23.325], [3.089, 1.334, 17.452], [2.591, 8.384, 20.189], [6.079, 1.311, 23.746], [9.884, 4.482, 19.639], [1.158, 3.062, 21.936], [1.158, 10.063, 21.936], [7.521, 4.811, 22.22], [2.564, 1.908, 19.586], [2.27, 1.313, 22.224], [2.991, 6.513, 19.425], [3.515, 6.289, 17.369], [7.52, 8.312, 22.221], [6.703, 1.058, 18.288], [7.256, 4.97, 20.183], [5.786, 1.313, 12.794], [3.686, 10.062, 21.74], [4.934, 6.56, 23.324], [6.407, 6.561, 21.933], [3.687, 6.564, 21.74], [0.765, 3.527, 17.363], [4.904, 1.173, 19.448], [0.829, 8.312, 23.748], [2.99, 9.026, 14.426], [2.381, 4.576, 20.131], [4.332, 3.15, 19.717], [8.469, 2.28, 17.735], [4.773, 5.187, 19.368], [0.829, 1.311, 23.748], [1.512, 1.385, 16.295], [6.079, 4.81, 23.746], [3.129, 9.9, 17.958], [7.532, 8.202, 20.16], [1.111, 6.48, 18.821], [7.067, 6.061, 14.55], [8.221, 9.771, 15.991], [6.997, 8.475, 15.907], [0.814, 9.916, 13.037], [5.16, 4.227, 15.71], [1.464, 3.558, 14.596], [8.133, 2.732, 15.914], [1.593, 7.049, 15.359], [3.638, 3.364, 17.8], [2.654, 7.675, 12.039], [0.94, 3.365, 11.828], [5.617, 5.182, 14.068], [3.116, 2.008, 11.428], [10.141, 4.556, 13.433], [4.698, 4.925, 17.35], [2.722, 7.171, 13.855], [9.527, 8.092, 16.225], [8.492, 10.165, 17.792], [7.624, 1.002, 20.049], [4.654, 8.411, 16.577], [2.58, 2.797, 12.986], [6.196, 3.141, 18.534]]}, "structure_after_r2SCAN": {"cell_angstrom": [10.5, 10.5, 29.0], "elements": "O Si O Si O O O O O O Si O Si O O O O Si O Si O O O Si O O Si O O O O Si Si Si O O Si O Si O O O O O O O Si Si Si O Si O Si Si O Si O O O O Si O Si Si O O O O O O Si O O Hf O O Hf Hf Hf Hf O Hf O O Hf O Hf Hf Hf Hf O Hf O O O Hf O O Hf Hf O O O O O O O O O O O Hf Hf O O O O O Hf O Hf Hf O Hf Hf O O O Hf O O O O O O O Hf O O O O O O O O O Ti O O O O Ti O O O O Ti O Pr Ti Ti O O O Pr Ti O", "tags": "01110011101001001010010001100110000011100011000111010000011110111111101121121222211212222111122112211222212212121121222121121112222112111112121111111111111111111111111", "positions_angstrom": [[3.092, 1.121, 7.618], [9.966, 9.376, 12.999], [5.437, 5.959, 9.605], [7.704, 8.61, 11.08], [2.183, 6.984, 5.827], [3.866, 6.94, 7.868], [1.506, 2.31, 9.371], [9.213, 9.004, 11.586], [4.951, 0.378, 10.205], [9.058, 6.115, 8.536], [6.166, 0.697, 11.262], [5.565, 9.463, 7.46], [1.804, 0.98, 8.584], [0.342, 6.508, 10.653], [3.583, 2.873, 5.804], [0.832, 9.074, 6.465], [0.436, 4.485, 9.111], [8.568, 6.41, 7.026], [2.3, 10.388, 9.671], [7.041, 9.083, 8.021], [3.903, 4.361, 8.101], [10.423, 7.912, 13.551], [1.005, 6.893, 8.139], [4.42, 4.039, 6.587], [9.868, 6.897, 6.136], [7.373, 6.999, 11.228], [0.491, 3.237, 10.118], [9.535, 0.22, 5.457], [8.294, 2.97, 8.087], [4.428, 1.19, 16.177], [6.782, 9.753, 11.755], [8.001, 0.454, 5.99], [0.483, 0.132, 6.192], [3.167, 1.306, 6.013], [6.786, 10.088, 5.252], [8.024, 4.979, 6.403], [1.849, 6.372, 11.323], [7.478, 4.412, 10.284], [0.55, 2.568, 15.589], [7.524, 7.674, 7.268], [7.779, 2.079, 5.811], [0.487, 0.898, 7.639], [7.418, 8.895, 9.53], [9.555, 2.588, 14.83], [7.997, 10.326, 7.519], [5.934, 3.531, 6.794], [3.774, 6.914, 6.223], [7.996, 2.948, 9.736], [3.431, 0.38, 10.756], [1.596, 5.612, 12.778], [7.532, 3.424, 6.735], [5.669, 5.14, 12.049], [3.947, 5.738, 8.974], [5.308, 9.598, 5.863], [4.627, 8.132, 5.511], [0.841, 7.464, 6.615], [4.285, 0.281, 5.445], [7.13, 1.721, 10.372], [8.959, 10.053, 14.063], [3.382, 9.931, 12.036], [2.464, 10.183, 13.332], [4.343, 5.45, 5.759], [0.059, 6.036, 9.116], [6.501, 5.651, 10.786], [4.083, 6.446, 14.257], [6.762, 3.265, 14.128], [9.53, 5.86, 14.925], [2.83, 5.744, 10.164], [2.948, 1.187, 13.828], [1.712, 0.873, 5.38], [-0.154, 7.266, 15.055], [9.467, 2.753, 10.42], [3.218, 2.986, 21.354], [9.605, 6.641, 19.39], [9.767, 8.55, 19.405], [8.418, 8.232, 23.309], [7.708, 6.532, 15.987], [9.715, 2.981, 22.937], [1.804, 8.233, 21.836], [4.467, 2.981, 22.939], [5.939, 9.981, 21.547], [8.855, 10.286, 19.289], [-0.465, 1.333, 19.279], [8.468, 6.48, 21.351], [3.83, 9.556, 19.295], [8.418, 1.234, 23.309], [9.715, 6.48, 22.937], [9.716, 9.98, 22.938], [7.052, 1.231, 21.833], [5.083, 2.022, 14.404], [5.819, 6.242, 17.021], [7.757, 3.98, 18.272], [6.851, 0.977, 15.455], [8.467, 9.98, 21.352], [3.169, 8.234, 23.312], [0.474, 3.058, 19.027], [5.438, 9.64, 17.846], [3.169, 4.738, 23.313], [1.803, 4.734, 21.837], [6.113, 6.63, 19.089], [4.023, 3.514, 13.245], [0.36, 4.731, 23.359], [3.169, 1.234, 23.312], [8.419, 4.733, 23.31], [0.69, 6.483, 21.548], [8.091, 6.317, 18.053], [8.469, 2.982, 21.351], [5.612, 8.23, 23.357], [7.79, 4.435, 16.298], [5.94, 2.981, 21.548], [4.363, 7.654, 18.858], [4.466, 9.98, 22.938], [2.735, 1.207, 17.235], [2.193, 8.285, 19.812], [5.611, 1.231, 23.36], [9.485, 4.377, 19.252], [0.69, 2.982, 21.55], [0.69, 9.983, 21.549], [7.053, 4.731, 21.834], [2.125, 1.774, 19.295], [1.802, 1.233, 21.837], [2.597, 6.409, 19.049], [3.192, 6.12, 17.052], [7.052, 8.232, 21.834], [6.211, 1.002, 17.813], [6.861, 4.888, 19.81], [5.644, 1.293, 12.649], [3.218, 9.982, 21.353], [4.466, 6.48, 22.937], [5.939, 6.481, 21.546], [3.219, 6.484, 21.353], [0.443, 3.282, 17.032], [4.446, 1.103, 19.019], [0.361, 8.232, 23.361], [2.85, 9.002, 14.375], [1.945, 4.487, 19.76], [3.934, 3.075, 19.401], [8.027, 2.206, 17.336], [4.38, 5.095, 19.083], [0.361, 1.231, 23.361], [1.232, 1.148, 15.919], [5.611, 4.73, 23.359], [2.802, 9.767, 17.62], [7.036, 8.181, 19.793], [0.726, 6.402, 18.409], [6.81, 6.011, 14.29], [7.931, 9.743, 15.621], [6.717, 8.425, 15.546], [0.865, 10.238, 12.899], [4.843, 3.996, 15.465], [1.303, 3.329, 14.339], [7.847, 2.706, 15.528], [1.399, 6.991, 15.332], [3.213, 3.277, 17.524], [2.494, 7.67, 11.984], [1.024, 3.477, 11.624], [5.409, 5.058, 13.862], [3.062, 1.861, 11.296], [10.02, 4.393, 13.199], [4.372, 4.763, 17.065], [2.492, 7.122, 13.804], [9.253, 8.084, 15.951], [8.094, 10.146, 17.383], [7.141, 0.946, 19.633], [4.378, 8.224, 16.327], [2.529, 2.759, 12.776], [5.77, 3.134, 18.14]]}, "notes_on_the_results": {"known_limit": "Where our DFT code holds a lanthanide's 4f shell in the core, it uses pslibrary's PAW files with an added f projector. That projector was set by agreement with VASP, so a repeat in VASP isn't wholly independent. "}, "run_times": ["melt and quench of 2 cells with the learned potential PET-MAD, 64 runs (167 atoms): 2,218 to 6,392 s each on 4 vCPUs (AMD EPYC, Intel Xeon).", "r²SCAN relaxation in our DFT code, 128 runs (167 atoms): 130 to 1,013 s each on 16 vCPUs (AMD EPYC, Intel Xeon).", "HSE06 single point in our DFT code, 4 runs (167 atoms): 500 to 757 s each on 16 vCPUs (AMD EPYC)."]}